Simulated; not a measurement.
{"formula": "Ta5NbRh2", "space_group": "P-4m2", "property": "plasma frequency and Fermi velocity", "method": {"name": "r²SCAN", "program": "The DFT code and BoltzTraP2 26.3.1", "known_error": "In our tests on 28 metals, its plasma frequencies missed the measured ones by 13% in the median and were mostly too high, most of all in the magnets Fe and FeSn, at 1.7 and 2.6 times the measured."}, "notes": ["BoltzTraP2 interpolated the bands from 150 irreducible k-points. The sums over the Fermi surface are at 300 K, without spin–orbit coupling. The plasma frequency is Drude's, unscreened. All electrons are taken to have one mean free path λ, which isn't calculated. Correlations that make electrons heavier are left out."], "structure": {"cell": {"a": 5.149, "c": 5.123}, "sites": [["Ta", "1a", 0, 0, 0], ["Ta", "4k", 0.2503, 0.5, 0.2496], ["Nb", "1d", 0, 0, 0.5], ["Rh", "2g", 0, 0.5, 0.7516]], "relaxed_in": "r²SCAN", "starting_structure": "a calculated one from the Open Quantum Materials Database"}, "values": {"plasma_frequency_eV": 3.76, "rms_fermi_velocity_1e5_m_per_s": 4.82, "resistivity_times_mean_free_path_1e-16_ohm_m2": 17.4, "lowest_plasma_frequency_eV": 3.7, "highest_plasma_frequency_eV": 3.79, "resistivity_times_mean_free_path_along_best_axis_1e-16_ohm_m2": 16.9, "resistivity_times_mean_free_path_along_worst_axis_1e-16_ohm_m2": 18.3}, "ground_state": {"method": "r²SCAN", "program": "dft", "energy_above_hull_meV_per_atom": 0, "magnetic_order": "none"}, "notes_on_the_results": {"notes": ["The plasma frequency is 3.79 eV in the ab plane and 3.70 along c, with a root mean square of 3.76. On their own k-mesh, these sums have 0.40 states per eV and atom at the Fermi level.", "The resistivity times λ is 16.9 × 10⁻¹⁶ Ω m² in the ab plane and 18.3 along c, with a harmonic mean of 17.4."]}, "run_times": {"this_property": ["r²SCAN single point with band energies, 2 runs (8 atoms, 320 k-points): 18 s (bands at 70 k-points) and 26 s (bands at 150 k-points) on 4 vCPUs (AMD EPYC).", "r²SCAN single point with band energies (8 atoms, 320 k-points, bands at 320 k-points): 18 s on 16 vCPUs (AMD EPYC).", "BoltzTraP2, band interpolation and Boltzmann transport, 2 runs (8 atoms, 7 bands): 6 s (70 irreducible k-points) and 6 s (150 irreducible k-points) on 4 vCPUs (AMD EPYC).", "Together these used 8.5 vCPU-minutes."]}}